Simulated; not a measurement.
{"formula": "Na2CaZrSi2O7F2", "space_group": "P2_1/c", "property": "electric field gradients and quadrupole couplings", "method": {"name": "r²SCAN", "program": "dft", "known_error": "In our tests on 74 crystals, 83 quadrupole couplings of various elements lay typically 10% from the measured ones, and within 25% four times in five, though small ones can be far off."}, "notes": ["The gradients are for atoms at rest. Vzz is the tensor's principal value of largest size. A coupling is the size of eQVzz/h, for the isotope's tabulated quadrupole moment Q (Stone, IAEA, INDC(NDS)-0833, 2021). A site's number counts its element's sites in the structure's order.", "The remaining notes are on the crystal's structure and ground state.", "The gap in r²SCAN is typically 20 to 30% too narrow, by our tests."], "caution": "Some of these results are doubtful; see the notes after them.", "values": {"sites": {"Na1": {"Vzz_1e21_V_per_m2": 0.91, "asymmetry": 0.31, "Vzz_axis": "at 71° to its shortest bond (to F)", "isotope": "23Na", "quadrupole_coupling_size_MHz": 2.28, "highest_NQR_line_MHz": 1.16}, "Na2": {"Vzz_1e21_V_per_m2": 0.89, "asymmetry": 0.62, "Vzz_axis": "at 73° to its shortest bond (to F)", "isotope": "23Na", "quadrupole_coupling_size_MHz": 2.24, "highest_NQR_line_MHz": 1.19}, "Ca": {"Vzz_1e21_V_per_m2": -6.32, "asymmetry": 0.5, "isotope": "43Ca", "quadrupole_coupling_size_MHz": 6.24, "highest_NQR_line_MHz": 1.3}, "Zr": {"Vzz_1e21_V_per_m2": 4.45, "asymmetry": 0.9, "isotope": "91Zr", "quadrupole_coupling_size_MHz": 18.9, "highest_NQR_line_MHz": 5.1}, "Si1": {"Vzz_1e21_V_per_m2": -3.66, "asymmetry": 0.92}, "Si2": {"Vzz_1e21_V_per_m2": 2.52, "asymmetry": 0.37}, "O1": {"Vzz_1e21_V_per_m2": 7.83, "asymmetry": 0.11, "isotope": "17O", "quadrupole_coupling_size_MHz": 4.85, "highest_NQR_line_MHz": 1.45}, "O2": {"Vzz_1e21_V_per_m2": 4.31, "asymmetry": 0.24, "isotope": "17O", "quadrupole_coupling_size_MHz": 2.67, "highest_NQR_line_MHz": 0.791}, "O3": {"Vzz_1e21_V_per_m2": 4.46, "asymmetry": 0.23, "isotope": "17O", "quadrupole_coupling_size_MHz": 2.76, "highest_NQR_line_MHz": 0.821}, "O4": {"Vzz_1e21_V_per_m2": 4.56, "asymmetry": 0.15, "isotope": "17O", "quadrupole_coupling_size_MHz": 2.83, "highest_NQR_line_MHz": 0.844}, "O5": {"Vzz_1e21_V_per_m2": 4.84, "asymmetry": 0.13, "isotope": "17O", "quadrupole_coupling_size_MHz": 3.0, "highest_NQR_line_MHz": 0.896}, "O6": {"Vzz_1e21_V_per_m2": 4.64, "asymmetry": 0.37, "isotope": "17O", "quadrupole_coupling_size_MHz": 2.87, "highest_NQR_line_MHz": 0.84}, "O7": {"Vzz_1e21_V_per_m2": 4.7, "asymmetry": 0.19, "isotope": "17O", "quadrupole_coupling_size_MHz": 2.91, "highest_NQR_line_MHz": 0.867}, "F1": {"Vzz_1e21_V_per_m2": 0.56, "asymmetry": 0.39}, "F2": {"Vzz_1e21_V_per_m2": 2.96, "asymmetry": 0.04}}}, "structure": {"cell": {"a": 7.276, "b": 10.495, "c": 10.018, "beta": 89.93}, "sites": [["Na", "4e", 0.1139, 0.0743, 0.1182], ["Na", "4e", 0.3721, 0.5648, 0.3781], ["Ca", "4e", 0.1278, 0.7017, 0.1076], ["Zr", "4e", 0.3735, 0.197, 0.3892], ["Si", "4e", 0.097, 0.1193, 0.6697], ["Si", "4e", 0.3457, 0.6203, 0.8345], ["O", "4e", 0.1253, 0.6507, 0.8382], ["O", "4e", 0.1343, 0.5194, 0.226], ["O", "4e", 0.1625, 0.143, 0.5156], ["O", "4e", 0.1666, 0.2363, 0.7648], ["O", "4e", 0.381, 0.0245, 0.2861], ["O", "4e", 0.4126, 0.6464, 0.9859], ["O", "4e", 0.4221, 0.7285, 0.7333], ["F", "4e", 0.1331, 0.611, 0.5168], ["F", "4e", 0.3742, 0.1267, 0.9879]], "relaxed_in": "r²SCAN", "starting_structure": "a measured one from the Crystallography Open Database"}, "ground_state": {"method": "r²SCAN", "program": "dft", "energy_above_hull_meV_per_atom": 0, "magnetic_order": "none"}, "notes_on_the_results": {"notes": ["Where the asymmetry is near 1, Vzz's sign and axis say little."]}, "run_times": {"this_property": ["r²SCAN single point with electric field gradients (60 atoms, 54 k-points): 35 s on 16 vCPUs (AMD EPYC)."]}}